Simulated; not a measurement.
{"formula": "Fr4Ca3Cl10", "space_group": "I4/mmm", "property": "band gap", "method": {"name": "HSE06, without phonons or spin–orbit coupling, but for the values that name the coupling", "program": "dft"}, "notes": ["The change that spin–orbit coupling makes to the gap is from HSE06 made self-consistent with it.", "Coordinates of k are in the reciprocal axes of the conventional cell.", "The remaining notes are on the crystal's structure and ground state.", "Nearly all the compounds of Fr from which the hull is built are copies of like elements' compounds, so a missing competing phase is likelier than usual."], "values": {"band_gap_eV": 6.33, "gap_type": "indirect", "valence_top_at": "zone-boundary point k = (0.5, 0.5, 0)", "conduction_bottom_at": "Γ", "least_direct_gap_eV": 6.45, "least_direct_gap_at": "Γ", "band_gap_with_spin_orbit_eV": 6.32, "gap_type_with_spin_orbit": "indirect, but nearly direct", "least_direct_gap_with_spin_orbit_eV": 6.34}, "structure": {"cell": {"a": 5.377, "c": 38.909}, "sites": [["Fr", "4e", 0, 0, 0.2983], ["Fr", "4e", 0, 0, 0.4316], ["Ca", "2a", 0, 0, 0], ["Ca", "4e", 0, 0, 0.1393], ["Cl", "4c", 0, 0.5, 0], ["Cl", "4e", 0, 0, 0.0694], ["Cl", "4e", 0, 0, 0.2086], ["Cl", "8g", 0, 0.5, 0.1372]], "relaxed_in": "r²SCAN+rVV10", "starting_structure": "a guess, made by putting other elements into another crystal's structure, with its cell estimated from like compounds, by learned potentials and a fit to DFT's volumes"}, "ground_state": {"method": "r²SCAN+rVV10", "program": "dft", "energy_above_hull_meV_per_atom": 2, "band_gap_eV": 5.57, "band_gap_with_spin_orbit_eV": 5.56, "magnetic_order": "none"}, "notes_on_the_results": {"on_the_method": {"known_error": "In our tests on 19 halides to which it gave over 6 eV, HSE06 was 2 eV narrower than the measured gap on average."}}, "run_times": {"this_property": ["HSE06 single point with band energies, 2 runs (17 atoms, 9 k-points): 15 s (bands at 1 k-point) and 19 s (bands at 5 k-points) on 32 vCPUs (Intel Xeon).", "HSE06+SOC single point with band energies (17 atoms, 9 k-points, bands at 1 k-point): 9.2 min on 32 vCPUs (Intel Xeon).", "Together these used 5.2 vCPU-hours."]}}